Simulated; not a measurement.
{"formula": "Ti5Ga2Si2", "space_group": "Cmce", "property": "magnetic ground state among collinear orders", "method": {"name": "r²SCAN", "program": "dft", "known_error": "On metals with no moment on V to Ni or in an f shell in our tests, it told rightly whether a magnet has a net moment or is an antiferromagnet in 4 of 7, gave moments to 7 of 18 that have no magnetic order, and made weak magnets' moments several times too large. Its competing phases and elements may have used any of our builds. Put on one zero, their energies agreed within 0.13 meV per atom in nine of ten, but about one magnetic run in fifty ended in another state."}, "values": {"magnetic_order": "none", "kind_of_order_is_decided_in_this_method": true, "net_moment_μB_per_formula_unit": 0.0}, "structure": {"cell": {"a": 12.877, "b": 6.701, "c": 6.64}, "sites": [["Ti", "4a", 0, 0, 0], ["Ti", "16g", 0.1298, 0.177, 0.3241], ["Ga", "8d", 0.213, 0, 0], ["Si", "8f", 0, 0.126, 0.6262]], "relaxed_in": "r²SCAN", "starting_structure": "a calculated one from the Alexandria database"}, "ground_state": {"method": "r²SCAN", "program": "dft", "energy_above_hull_meV_per_atom": 68}, "notes_on_the_results": {"notes": ["No lower state came from starting with parallel or opposed spins."]}}